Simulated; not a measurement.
{"formula": "TlI", "space_group": "Cmcm", "property": "electric field gradients and quadrupole couplings", "method": {"name": "r²SCAN+rVV10", "program": "dft", "known_error": "In our tests on 74 crystals, 83 quadrupole couplings of various elements lay typically 10% from the measured ones, and within 25% four times in five, though small ones can be far off."}, "notes": ["The gradients are for atoms at rest. Vzz is the tensor's principal value of largest size. A coupling is the size of eQVzz/h, for the isotope's tabulated quadrupole moment Q (Stone, IAEA, INDC(NDS)-0833, 2021).", "Spin–orbit coupling is left out, which can move the gradients at and beside Tl and I. In our tests it moved some heavy elements' by next to nothing, and Bi's in Bi₂Se₃ by over half.", "We haven't compared a gradient at Tl with measurement, so the known error doesn't cover it.", "The remaining notes are on the crystal's structure and ground state.", "Without spin–orbit coupling, the gap in r²SCAN+rVV10 of a halide of Tl or Pb is typically about 10% too narrow.", "With spin–orbit coupling a gap in r²SCAN+rVV10 is usually too narrow, so it needn't be nearer the real one than the gap without."], "values": {"sites": {"Tl": {"Vzz_1e21_V_per_m2": 2.38, "asymmetry": 0.67}, "I": {"Vzz_1e21_V_per_m2": 2.06, "asymmetry": 0.24, "Vzz_axis": "along c", "isotope": "127I", "quadrupole_coupling_size_MHz": 34.3, "highest_NQR_line_MHz": 10.2}}}, "structure": {"cell": {"a": 4.598, "b": 12.843, "c": 5.174}, "sites": [["Tl", "4c", 0, 0.1041, 0.25], ["I", "4c", 0, 0.3625, 0.25]], "relaxed_in": "r²SCAN+rVV10", "starting_structure": "a measured one from the Crystallography Open Database"}, "ground_state": {"method": "r²SCAN+rVV10", "program": "dft", "energy_above_hull_meV_per_atom": 0, "magnetic_order": "none"}, "notes_on_the_results": {"notes": ["By Löwdin's projections, I's p orbital along the axis of Vzz holds 1.73 electrons, and the two across it 1.75 each on average. These counts move charge from anions to cations, so they compare only between sites with like neighbours, and to about 0.03 electron. In our tests an imbalance of under 0.2 electron followed the gradient poorly."]}, "run_times": {"this_property": ["r²SCAN+rVV10 single point with electric field gradients (4 atoms, 240 k-points): 10 s on 4 vCPUs (AMD EPYC).", "r²SCAN+rVV10 single point (4 atoms, 240 k-points): 11 s on 4 vCPUs (AMD EPYC).", "Together these used 84 vCPU-seconds."]}}